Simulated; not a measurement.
{"formula": "Sr4SiP4", "space_group": "P-43n", "property": "orbital make-up of the electronic states", "method": {"name": "r²SCAN+rVV10, with Löwdin's projections of the states", "program": "our DFT code", "known_error": "In our tests on 61 crystals, our DFT code and VASP agreed within 0.05 eV on a centre and 1 point on a share nine times in ten, but another choice of orbitals often changes a share by 10 to 60% of itself, and typically moves a centre by 0.1 eV, or by 0.3 for an early metal's d and 0.7 for a metal's p."}, "notes": ["Our DFT code projects the states on free atoms' orbitals, made orthogonal by Löwdin's method, and our own script averages over energy, so counts and shares are approximate.", "A shell's centre is the mean energy of the middle 80% of its filled states, over all its element's atoms, and its marks are the means around their 10% and 90% points. Its count includes its share of the bonds, so a formally empty shell has one too.", "Energies are from the valence-band top, and states are counted down to −17 eV. A shell may have gaps between its marks, so its centre is a mean and needn't be a level. Weight in a distant band can pull a mark far out, and the centre too.", "The shares of the highest filled and the lowest empty state are means over any states that are degenerate with them. Those within 0.3 eV can differ, since a flatter band nearby can outweigh that state.", "The rest of the states lies in shells that aren't named, such as most elements' outer s, or in no orbital, as between the atoms. Most metals' empty p shells aren't projected on, so their neighbours' counts and shares take in part of that weight.", "The empty d shell of Sr is projected on for the shares, and not for the counts.", "The d shell of Sr is wide enough to take in part of the neighbours' states, so its weight in the filled states can be too high.", "The remaining notes are on the crystal's structure and ground state.", "The gap in r²SCAN+rVV10 is typically 20 to 30% too narrow, by our tests."], "structure": {"cell": {"a": 12.406}, "sites": [["Sr", "8e", 0.146, 0.146, 0.146], ["Sr", "24i", 0.0945, 0.3543, 0.8669], ["Si", "2a", 0, 0, 0], ["Si", "6c", 0.25, 0.5, 0], ["P", "8e", 0.3942, 0.3942, 0.3942], ["P", "24i", 0.1041, 0.3499, 0.6142]], "relaxed_in": "r²SCAN+rVV10", "starting_structure": "a calculated one from the Materials Project"}, "values": {"filled_shells": {"Si 3p": {"electrons_per_atom": 2.5, "centre_eV": null, "lower_mark_eV": null, "upper_mark_eV": -2.7}, "P 3p": {"electrons_per_atom": 4.6, "centre_eV": -1.38, "lower_mark_eV": -3.6, "upper_mark_eV": -0.2}}, "shares_within_0.3_eV_of_the_valence_band_top_percent": {"P 3p": 82, "Sr 4d": 14, "the rest": 4}, "shares_within_0.3_eV_of_the_conduction_band_bottom_percent": {"Sr 4d": 68, "P 3p": 14, "Si 3p": 3, "the rest": 15}, "shares_of_the_highest_filled_state_percent": {"P 3p": 89, "Sr 4d": 7, "the rest": 4}, "shares_of_the_lowest_empty_state_percent": {"Sr 4d": 80, "P 3p": 10, "the rest": 10}}, "ground_state": {"method": "r²SCAN+rVV10", "program": "our DFT code", "energy_above_hull_meV_per_atom": 0, "magnetic_order": "none"}, "notes_on_the_results": {"notes": ["Part of Si 3p lies far down, among the s bands, which pull its lower mark down to −9.2 eV, and can pull its centre too, which comes out at −5.22 eV, so neither is given as a value."]}, "run_times": {"this_property": ["Our DFT code, r²SCAN+rVV10 single point with density of states, 2 runs (72 atoms, 3×3×3 k-mesh, 5×5×5 k-mesh for the density of states): 4.5 to 12 min each on 16 vCPUs.", "Of these, the runs added for the analysis of the shells (methods run: r²SCAN+rVV10) used 73 vCPU-minutes.", "Of these, the runs added for the analysis of the band edges (methods run: r²SCAN+rVV10) used 3.3 vCPU-hours.", "A calculation may also rest on runs that weren't added for it."]}}